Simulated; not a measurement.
{"step": "Al(CH3)3* → Al(CH3)2* + CH3*", "covered_by": "acac*, 3 in the cell, or 1.9 a nm²", "abbreviations": {"acac": "acetylacetonate, C5H7O2"}, "face": "Rh(111)", "about": "Part of a network of reactions for the thermal atomic layer deposition of Rh on itself. The slab was cut from the crystal at rev-vdW-DF2's lattice (a = 3.811 Å), and is 6.6 Å thick, with its lowest 50% of atoms held. In rev-vdW-DF2's tests of this slab with Cl, CO and an adatom, a finer k-mesh than the energies' moved an energy of adsorption by up to 0.01 eV (0.6%), a wider cell (where the site was the same) by 0.04 eV (2.1%), and more held layers by 0.06 eV (3.0%), where the percentages are of those energies' mean size. The clean slab has no moment in rev-vdW-DF2, but r²SCAN+rVV10 has a magnetic state that is 3 meV an atom lower, which isn't used.", "method": "Plane-wave PAW DFT in our DFT code. rev-vdW-DF2 made the structures and vibrations, from starts that learned potentials proposed, and r²SCAN+rVV10, optB88-vdW and RPBE are single points on those structures. optB88-vdW is close kin to rev-vdW-DF2, so their agreement shows little. RPBE has no dispersion, so it binds large fragments too weakly, to the slab and to each other. A star marks what is adsorbed. Energies are electronic, with no zero-point energy unless they say so. PET-MAD ran with D3 dispersion. The slab is Rh100, with its lowest 50 atoms held, in a cell of 1.57 nm² by 25 Å, with a dipole correction. Its k-mesh is 2×2 shifted for structures and 3×3 for energies, which are extrapolated from a Gaussian smearing of 0.2 eV. Each energy had a search for lower electronic states. rev-vdW-DF2's also tested for a magnet, and the other methods have spin only where it found one. In a bond or a structure the slab's atoms are marked (s) and the layer's (l), and z is from the slab's highest atom under the layer alone. Atoms count as bonded within 1.22 times the sum of their covalent radii plus 0.1 Å, and hollows of different stacking aren't told apart. Wavenumbers are with the slab held still, so by the reduced mass the stretch of a bond to one of its atoms is too low, by up to about half where that atom is much the lighter. The layer is held still too, so the stretch of a heavy atom's bond to one of its light atoms can be several times too low. The layer's copies are spectators, and whatever the equation names is added to them. Every structure has that same count, which stay whole on the slab but are arranged anew, and its energy is taken against the layer alone, as its own search arranged it, which needn't be the lowest way. What is added can squeeze the spectators into the rest of a small cell, which can cost more than on a wide face at this coverage. Only a metal atom that is added, bare or in a complex, may bond to spectators, and not if one of its ligands is their like. Any other bond to one counts as another species, and so as another step. Whether such a layer would form, or last at a process's temperature, isn't tested here. Each reactant and product is at its lowest found, in a cell of its own with the whole layer. But Al(CH3)3* was sought by landing the free molecule, so a lower form may lie behind a barrier. A path may pass through such a form, and the values still count from the given one.", "the_layer_alone_in_rev-vdW-DF2": {"copies_by_their_bonds": {"C to 1 Rh (×3); O to 1 Rh; O to 2 Rh": 3}}, "search": "The learned potential PET-MAD began 18 scans and 40 guesses with the bonds half made, tried tops in 64 further arrangements of the spectators, and refined the lowest. DFT tried 3 of its lowest paths, and a lower one may exist. Moves between sites, of the spectators too, are taken to be faster than the step.", "known_errors": ["Against 15 barriers of small molecules on Ru, Rh, Ir and NiAl, derived from measurements (three are those of functionals that match molecular beams, one of them RPBE), the mean absolute error was 0.41 eV (46% of the mean size) in rev-vdW-DF2, 0.50 (55%) in r²SCAN+rVV10, 0.35 (39%) in optB88-vdW and 0.16 (18%) in RPBE. On average rev-vdW-DF2 put the 7 from the gas 0.56 eV (77%) too low, the 5 splittings on the surface 0.29 eV (31%) too low and the 3 recombinations 0.28 eV (22%) too high. In rev-vdW-DF2, 29 differences between them of over 0.2 eV (0.87 on average) were 58% off, and 86% had the right sign. So rev-vdW-DF2 missed our pass mark (0.2 eV and 25%, with differences under 50% off and 85% right in sign). RPBE met it. Trends between faces are barely tested. No measured case had a halogen, a precursor or a large ligand, or was on Mo or a silicide.", "In all 26 whole reactions that were checked against tabulated enthalpies (of metal halides, carbonyls and RuO₄), all four methods put the way from the gaseous precursor to the film too far uphill, by a mean 1.6 to 1.9 eV a molecule (47% to 57% of the mean size). Their spread doesn't show this error, and how it's shared among the steps is unknown.", "That check is of clean faces. Among spectators only two values were checked, water's binding among O on Ru and CO's barrier to burning among O on Rh (with 0.44 of a layer, against the measured 0.5), and the mean absolute error was 0.18 eV (20% of the mean size) in rev-vdW-DF2, 0.33 (37%) in r²SCAN+rVV10, 0.18 (21%) in optB88-vdW and 0.27 (30%) in RPBE. These are too few for a pass.", "A lower arrangement may exist. A fragment that is no step's reactant has seldom had such a start.", "Of 161 random states and tops on covered faces, a search twice as long from another seed found one lower by over 0.1 eV for 29 (18%), by 1.12 eV at most, and only a higher one for 25. It found one for 1 of the 2 that had none.", "In 14 random cases with no spin in the narrower cells, VASP's r²SCAN+rVV10 gave the saddles' heights over their two ends within 0.008 eV of this program's on average (1.0% of their mean size), and 0.04 eV at worst."], "outcome": "The top is a saddle that was converged on DFT's forces, with a negative curvature along its mode. DFT relaxations from its two sides gave the structures before and after it. Those could stop at 0.05 eV/Å, so either may be a shelf and no true minimum.", "top_above_the_reactants_eV": {"covered": {"rev-vdW-DF2": 0.07, "r²SCAN+rVV10": 0.13, "optB88-vdW": 0.06, "RPBE": 0.06, "range": "0.07 eV, of values near zero (0.07 eV without RPBE)"}, "clean": {"rev-vdW-DF2": 0.0, "r²SCAN+rVV10": 0.01, "optB88-vdW": 0.01, "RPBE": 0.02}}, "top_above_the_free_molecule_eV": {"covered": {"rev-vdW-DF2": -1.88, "r²SCAN+rVV10": -2.16, "optB88-vdW": -1.84, "RPBE": -0.04, "range": "2.12 eV, 143% of their mean size (0.32 eV without RPBE)", "signs": "agree"}, "clean": {"rev-vdW-DF2": -2.22, "r²SCAN+rVV10": -2.64, "optB88-vdW": -2.15, "RPBE": -0.84}}, "rise_of_the_top_from_the_clean_face_eV": {"rev-vdW-DF2": 0.35, "r²SCAN+rVV10": 0.48, "optB88-vdW": 0.31, "RPBE": 0.8, "range": "0.49 eV, 101% of their mean size (0.17 eV without RPBE)", "signs": "agree"}, "entrance": "PET-MAD pressed the molecule through the layer onto the slab and lifted it off in several ways, and DFT relaxed only the highest point of the lowest one or two, with the height of its centre held and springs that keep its bonds from stretching far, which can raise it. A point whose layer then moved by over 0.8 Å is passed over, so the easiest way in may be lower. It lay 5.4 Å from the slab, and at -0.15 eV against the free molecule in rev-vdW-DF2. So no clear barrier over the gas was seen, but the potential may hide one further in. The layer moved by up to 0.3 Å in that relaxation, so a point further in may lie higher.", "rates": {"about": "By transition-state theory, at kT/h over the highest in free energy of the top and the two sides, with no tunnelling, diffusion or count of equivalent paths. Where two fragments meet, a constant is per site, and is to be multiplied by both coverages. The adsorbate's atoms vibrate harmonically on a rigid slab, with imaginary modes and those under 50 cm⁻¹ raised to that, which understates the entropy of what is loosely bound. They leave out the layer's own vibrations and the entropy of its arrangements. The products apart have no energy here, so no rise to them is counted.", "°C": [200, 300, 400], "forward": {"rev-vdW-DF2_zero_point_change_to_the_top_eV": -0.01, "rev-vdW-DF2_prefactor_over_the_top_at_300_°C_per_s": "5.1e+12", "log10_rate_constant_per_s": {"rev-vdW-DF2": [12.0, 12.2, 12.2], "r²SCAN+rVV10": [11.4, 11.7, 11.8], "optB88-vdW": [12.2, 12.3, 12.3], "RPBE": [12.2, 12.3, 12.4], "range": [0.8, 0.6, 0.6], "range_without_RPBE": [0.8, 0.6, 0.5]}}, "from_the_gas": {"about": "Of an ideal gas that is trapped at every collision, and then either leaves or takes this step, on 15 sites a nm². It assumes a free way to where the path begins, which may be a ready hole in the layer, so the real chance may be orders of magnitude lower.", "collisions_per_site_and_s_at_10_Pa": [9500.0, 8600.0, 8000.0], "log10_chance_per_collision_if_the_way_in_is_free": {"rev-vdW-DF2": [0.0, 0.0, 0.0], "r²SCAN+rVV10": [0.0, 0.0, 0.0], "optB88-vdW": [0.0, 0.0, 0.0], "RPBE": [-6.6, -6.5, -6.4], "range": [6.6, 6.5, 6.4], "range_without_RPBE": [0.0, 0.0, 0.0]}}}, "in_rev-vdW-DF2": {"apart": {"Al(CH3)3*": "Al to 3 Rh; C to 1 Rh (×2)", "CH3*": "C to 1 Rh"}, "along_the_path": {"before": {"eV_against_the_top_on_the_structures_mesh": -0.07, "parting_Al1–C2_Å": 2.29, "bonded": "Al to 3 Rh; C to 1 Rh (×2)"}, "top": {"eV_against_the_top_on_the_structures_mesh": 0.0, "parting_Al1–C2_Å": 2.77, "bonded": "Al to 4 Rh; C to 1 Rh (×2)"}, "after": {"eV_against_the_top_on_the_structures_mesh": -0.16, "parting_Al1–C2_Å": 3.59, "bonded": "Al to 3 Rh; C to 1 Rh (×2)"}}, "at_the_top": {"bonds_to_the_slab_Å": {"Al1–Rh(s)": [2.37, 2.44, 2.97, 3.04], "C2–Rh(s)": [2.1], "C6–Rh(s)": [2.2]}, "own_bonds_Å": {"Al1–C6": 2.2, "Al1–C10": 1.96}, "bader_charge_e": 0.85, "bader_charges_e": {"Al1": 2.1, "C2": -0.21, "C6": -0.47, "C10": -0.71}, "work_function_eV": {"the_layer_alone": 4.37, "with_it": 4.36}, "wavenumbers_cm-1": "88i 70 89 109 115 133 179 191 206 257 270 301 414 434 619 631 640 653 689 699 742 1152 1165 1209 1348 1365 1389 1399 1407 1427 2841 2869 2923 2930 2964 3009 3013 3018 3022", "to_the_nearest_spectators_Å": ["H7–O(l) 2.26", "H8–O(l) 2.35", "H5–O(l) 2.37"], "structure_Å": "Al1 0.00 0.00 1.85; C2 -2.39 -1.37 2.12; H3 -3.02 -2.28 2.22; H4 -1.48 -1.59 2.71; H5 -2.95 -0.53 2.55; C6 -1.16 1.84 2.19; H7 -2.07 2.45 2.10; H8 -0.37 2.47 2.62; H9 -1.46 1.08 2.95; C10 0.81 -0.45 3.57; H11 0.07 -0.50 4.40; H12 1.32 -1.42 3.48; H13 1.56 0.30 3.83; Rh(s) 1.85 1.34 -0.16; Rh(s) -2.15 -1.00 0.06; Rh(s) -0.85 1.42 0.05; Rh(s) 0.53 -1.01 -0.24; O(l) -3.65 3.97 1.56; O(l) 0.87 4.32 1.87; O(l) -5.22 -0.45 1.86"}}, "notes": ["Some of the clean face's values are from a cell of another width."], "doubts": ["Some of these results are doubtful; see the notes after them."], "notes_on_the_results": {"doubts": ["In rev-vdW-DF2 1 of 6 starts of Al(CH3)3* didn't stay as they were. The lowest of those became Al(CH3)2* + CH3*, 0.41 eV below the given state, which may be short-lived."]}, "run_times": ["a search for a fragment's layers with the learned potential PET-MAD (226 atoms): 5,466 s on 16 vCPUs (AMD EPYC).", "anneals by molecular dynamics, and relaxations with a learned potential, and not DFT (142 atoms): 129 s on one shared H100.", "relaxations with a learned potential, and not DFT (142 atoms): 2 s on one shared H100.", "rev-vdW-DF2 relaxation of a slab in our DFT code, 4 runs (142 atoms): 173 to 250 s each on 16 vCPUs (AMD EPYC).", "a run of our DFT code that needed more memory (142 atoms): 953 s on 16 vCPUs (AMD EPYC).", "rev-vdW-DF2 single point on a slab in our DFT code, with a search for lower electronic states (142 atoms): 484 s on 32 vCPUs (AMD EPYC).", "a search for a fragment's poses with the learned potential PET-MAD (113 atoms): 1,827 s on 16 vCPUs (AMD EPYC).", "a search for a step's saddles with the learned potential PET-MAD, 2 runs (113 to 155 atoms): 1,510 to 1,970 s each on 16 vCPUs (AMD EPYC, Intel Xeon).", "a search for a fragment's poses among spectators with the learned potential PET-MAD (155 atoms): 1,675 s on 16 vCPUs (Intel Xeon).", "rev-vdW-DF2 search for a saddle and its ends in our DFT code, with the learned potential PET-MAD choosing the steps (155 atoms): 1,579 s on 16 vCPUs (AMD EPYC).", "rev-vdW-DF2 single point on a slab in our DFT code, with a search for lower electronic states, 3 runs (142 to 155 atoms): 87 to 1,136 s each on 16 vCPUs (AMD EPYC).", "r²SCAN+rVV10 single point on a slab in our DFT code, with a search for lower electronic states, 2 runs (142 to 155 atoms): 516 to 954 s each on 16 vCPUs (AMD EPYC, Intel Xeon).", "optB88-vdW single point on a slab in our DFT code, with a search for lower electronic states, 2 runs (142 to 155 atoms): 153 to 297 s each on 16 vCPUs (AMD EPYC, Intel Xeon).", "RPBE single point on a slab in our DFT code, with a search for lower electronic states, 2 runs (142 to 155 atoms): 143 to 314 s each on 16 vCPUs (AMD EPYC, Intel Xeon).", "rev-vdW-DF2 force constants of an adsorbate by finite differences in our DFT code, 3 runs (155 atoms): 1,274 to 3,436 s each on 16 vCPUs (Intel Xeon)."]}